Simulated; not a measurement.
{"formula": "CaPdPtAl5", "space_group": "Imm2", "property": "optical response and colour of a metal", "method": {"name": "r²SCAN", "program": "dft", "known_error": "In our tests on 21 metals, its reflectance near 633 nm missed the measured one by 4 percentage points in the median, but by 19 to 28 in copper, TiN and AuAl₂, and in an earlier test by 38 in VN."}, "notes": ["The spectrum is that of independent particles, without local fields or spin–orbit coupling. The free electrons' damping isn't calculated, but taken as 0.1 eV. The transitions between bands are smeared by 0.1 eV, and their lifetimes, which would smooth peaks and dips, are left out.", "A reflectance is a flat surface's at normal incidence, and the colour is that of its mirror reflection in daylight. They and ε are means over polarisations. The film is free-standing and has that mean ε, and the sunlight is AM1.5G. The sphere is far smaller than the wavelength, and a value for a range is a mean over photon energy. The dip is the lowest clear local minimum from 390 to 750 nm, and its place is only rough.", "The lowest plasmon is taken as the first energy at which ε₁ rises through zero with an ε₂ under 2, or under 5 if that zero is sharp. The strongest peak of energy loss can lie far higher. Over 8 eV ε₁ often grazes zero, so the plasmon can be many eV wide, and another zero could have counted. Its energy hasn't been tested against measurement."], "values": {"unscreened_plasma_energy_of_free_electrons_eV": 5.12, "least_unscreened_plasma_energy_over_polarisations_eV": 4.84, "polarisation_of_plasmon_and_onset": "along a", "lowest_plasmon_eV": 15.18, "interband_onset_eV": null, "reflectance_percent": {"450 nm": 58, "550 nm": 55, "633 nm": 56, "650 nm": 57}, "permittivity_at_633_nm": {"ε1": -3.7, "ε2": 18}, "dip_in_reflectance": {"wavelength_nm": 570, "reflectance_percent": 55}, "interband_ε2": {"0.5 eV": 45, "0.75 eV": 39, "1 eV": 36, "1.25 eV": 36, "1.5 eV": 24, "2 eV": 18, "3 eV": 13, "5 eV": 5.9}, "plasmonic_quality_−ε1/ε2_at_633_nm": 0.2, "colour_CIELAB": {"L*": 79, "a*": 1, "b*": -2, "C*": 2}, "sunlight_absorbed_by_an_opaque_piece_percent": 37, "daylight_through_a_10_nm_film_percent": 24, "width_of_hyperbolic_range_eV": 0.0, "absorption_of_a_small_sphere_in_water_um2_per_um3": {"400 to 700 nm": 16, "700 to 1350 nm": 4.9}, "mean_interband_ε2_from_800_to_2500_nm": 36}, "structure": {"cell": {"a": 4.014, "b": 7.376, "c": 9.839}, "sites": [["Ca", "2a", 0, 0, 0], ["Pd", "2b", 0, 0.5, 0.243], ["Pt", "2b", 0, 0.5, 0.7539], ["Al", "2b", 0, 0.5, -0.0006], ["Al", "4d", 0, 0.1885, 0.3444], ["Al", "4d", 0, 0.1897, 0.6493]], "relaxed_in": "r²SCAN", "starting_structure": "a calculated one from the Open Quantum Materials Database"}, "ground_state": {"method": "r²SCAN", "program": "dft", "energy_above_hull_meV_per_atom": 60, "magnetic_order": "none"}, "notes_on_the_results": {"notes": ["The free electrons' plasma energy is 5.12 eV (5.6 along a, 4.9 along b and 4.8 along c). The plasmon is given for light polarised along a, where the crystal conducts best. With the transitions between bands, the lowest plasmon lies at 15.18 eV, where that polarisation's ε₁ rises through zero and ε₂, with the free electrons' part, is 0.61.", "For light polarised along a, the ε₂ of the transitions between bands is already over 1 at 0.3 eV, the lowest energy that is looked at, so no onset is given. A clear window, in which it stays under 1 just above the plasmon, is looked for only where the plasmon lies under 5 eV.", "At 633 nm, depending on the polarisation, it reflects 58% along a, 55% along b and 55% along c, a contrast of 3 points.", "The absorption of a small sphere of it in water has no strong, clear peak between 0.5 and 5 eV, but rises to 91 μm² per μm³ by 5 eV. The sphere's plasmon needs ε₁ near −3.5 and a small ε₂.", "From 1.10 eV to 1.16 eV, ε₁ is negative for one polarisation and positive for another. But to count as hyperbolic it has to be larger in size than ε₂ in both, and no such range is 0.05 eV wide. Within that stretch it comes nearest at 1.12 eV, where ε is −12 + 46i along a, −12 + 35i along b and 0.43 + 33i along c."]}, "run_times": {"this_property": ["r²SCAN single point with independent-particle optics (8 atoms, 432 k-points, 216-point k-mesh for the optics, 90 bands, k·p interpolation between the k-points): 56 s on 4 vCPUs (AMD EPYC)."]}}